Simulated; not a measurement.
{"formula": "CaTiSiO5", "space_group": "C2/c", "property": "the elastic constants, and the bulk, shear and Young's moduli", "method": {"name": "small strains, starting from the crystal as relaxed in LDA", "program": "our DFT code", "run_in": "LDA", "as_run": ["Our DFT code strained the relaxed crystal, in LDA."], "by_quantity": ["bulk modulus: LDA, Hill's mean"], "in_general": "The cell is strained slightly along each independent direction, its atoms are relaxed, and the elastic constants are read from the stresses, in the ground state's own method and magnetic order. The moduli are Hill's means for a dense polycrystal at 0 K. They say how a perfect crystal gives at first, and nothing of when it yields or breaks. Our DFT code, VASP or ABINIT gives the forces and stresses, and our own scripts fit the constants to them. Outside our DFT code they also relax the atoms, and they correct VASP's stress for its cutoff."}, "notes": ["Our DFT code strained the relaxed crystal, in LDA."], "caution": "Some of these results are doubtful; see the notes after them.", "values": {"bulk_modulus_in_GPa": 138, "shear_modulus_in_GPa": 70, "Young's_modulus_in_GPa": 179}, "structure": {"cell": {"a": 6.478, "b": 8.597, "c": 6.956, "beta": 113.71}, "sites": [["Ca", "4e", 0, 0.3298, 0.25], ["Ti", "4a", 0, 0, 0], ["Si", "4e", 0, 0.681, 0.25], ["O", "4e", 0, 0.0717, 0.25], ["O", "8f", 0.1039, 0.2121, 0.6166], ["O", "8f", 0.1852, 0.4363, 0.9131]], "relaxed_in": "LDA", "starting_structure": "a calculated one from the Materials Project"}, "notes_on_the_results": {"notes": ["Elastic constants in GPa (atoms relaxed under strains of about 1%, x along a and y in the plane of a and b): C₁₁ = 214, C₁₂ = 83.9, C₁₃ = 66.0, C₂₂ = 334, C₂₃ = 95.2, C₃₃ = 254, C₄₄ = 50.4, C₅₅ = 106, C₆₆ = 62.6, C₁₅ = 52.2, C₂₅ = 8.3, C₃₅ = −17.2, C₄₆ = 29.6.", "A polycrystal, by Hill's mean: bulk modulus 138 GPa, shear modulus 69.8 GPa, Young's modulus 179 GPa, Poisson's ratio 0.28. The crystal is so anisotropic that the mean is only a rough guide, since Reuss's and Voigt's bounds put the shear modulus between 58.6 and 80.9 GPa."]}, "run_times": {"this_calculation": ["Our DFT code, LDA relaxation in a fixed cell for the elastic constants, 9 runs (16 atoms, 120 k-points): from 4 s (2 steps) to 36 s (6 steps) on 16 vCPUs, summing to 2.1 min."]}}